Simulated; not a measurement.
{"formula": "TlLaOSe", "space_group": "C2/m", "property": "electric field gradients and quadrupole couplings", "method": {"name": "r²SCAN+rVV10", "program": "dft", "known_error": "In our tests on 74 crystals, 83 quadrupole couplings of various elements lay typically 10% from the measured ones, and within 25% four times in five, though small ones can be far off."}, "notes": ["The gradients are for atoms at rest. Vzz is the tensor's principal value of largest size. A coupling is the size of eQVzz/h, for the isotope's tabulated quadrupole moment Q (Stone, IAEA, INDC(NDS)-0833, 2021).", "Spin–orbit coupling is left out, which can move the gradients at and beside Tl. In our tests it moved some heavy elements' by next to nothing, and Bi's in Bi₂Se₃ by over half.", "We haven't compared a gradient at Tl with measurement, so the known error doesn't cover it.", "The remaining notes are on the crystal's structure and ground state.", "Without spin–orbit coupling, a narrow gap in r²SCAN+rVV10 of a compound of Sb, Te, Hg or Tl can be too wide as well as too narrow.", "With spin–orbit coupling a gap in r²SCAN+rVV10 is usually too narrow, so it needn't be nearer the real one than the gap without."], "structure": {"cell": {"a": 5.657, "b": 5.613, "c": 12.067, "beta": 92.88}, "sites": [["Tl", "4i", 0.239, 0, 0.3992], ["La", "4i", 0.2615, 0, 0.1043], ["O", "4g", 0, 0.2499, 0], ["Se", "4i", 0.2301, 0, 0.7383]], "relaxed_in": "r²SCAN+rVV10", "starting_structure": "a calculated one from the Open Quantum Materials Database"}, "values": {"sites": {"Tl": {"Vzz_1e21_V_per_m2": -13.3, "asymmetry": 0.62}, "La": {"Vzz_1e21_V_per_m2": 6.97, "asymmetry": 0.01, "Vzz_axis": "along c", "isotope": "139La", "quadrupole_coupling_size_MHz": 34.7, "highest_NQR_line_MHz": 7.44}, "O": {"Vzz_1e21_V_per_m2": 0.92, "asymmetry": 0.21, "isotope": "17O", "quadrupole_coupling_size_MHz": 0.571, "highest_NQR_line_MHz": 0.17}, "Se": {"Vzz_1e21_V_per_m2": -2.01, "asymmetry": 0.55}}}, "ground_state": {"method": "r²SCAN+rVV10", "program": "dft", "energy_above_hull_meV_per_atom": 29, "magnetic_order": "none"}, "notes_on_the_results": {"notes": ["The remaining notes are on the crystal's structure and ground state.", "The crystal's relaxation began in space group P2_1/c with 16 atoms in the primitive cell, and ended within 0.03 Å of the higher symmetry of space group C2/m."]}, "run_times": {"this_property": ["r²SCAN+rVV10 single point with electric field gradients (8 atoms, 196 k-points): 23 s on 4 vCPUs (Intel Xeon)."]}}